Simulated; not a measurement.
{"material": "Cmcm Y₃Ge₄(001) on P-6m2 WN(0001)", "family": "joints between two conductors", "design": {"substrate": "WN", "film": "Y3Ge4", "fit": 1}, "method": "One abrupt interface between two stoichiometric slabs in vacuum, at 0 K, with the film strained to the substrate. Indices are on the axes of each space group's standard setting. Each crystal was relaxed beforehand in r²SCAN+rVV10 in VASP. The learned potential PET-MAD ranked its faces and endings, and with D3 chose the arrangement, and but for magnetic metals and some other magnets set the film's thinning and inner displacements and each slab's far face, which DFT holds as they are. r²SCAN+rVV10 in our DFT code (PAW, 480 eV, dipole correction) relaxed up to 6 Å on each side of the interface, and the same atoms of each slab alone, for up to three pairs of endings. The values are those of the pair with the highest work of separation less the cost of its two cuts, which is the potential's less what the bare slabs gain in DFT.", "check_against_measurements": {"summary": "The works were compared with published values for 30 pairs. The 6 pairs of solid elements, whose values rest on estimated surface energies, were 0.27 J/m² off (root mean square), but the 24 of a metal on a carbide, nitride or boride, mostly measured as liquid drops and then raised by 28% (the median by which the solid metals' calculated surface energies exceed their liquids' measured surface tensions), were 1.3 J/m² too high on average, and their differences hardly beat predicting none (1.15 against 1.26 J/m²). The work functions of 41 faces, nearly all of elements, were 0.31 eV off, and 0.11 eV too low on average. Works between other compounds, and the distance, are unchecked. About a fifth of the library was added after this comparison: most of its magnets, ordered alloys and semimetals, every crystal of over 24 atoms, and those with Pr, Nd or a noble gas.", "properties": {"work of separation": {"bar": "missed, with an error in a change of 1.18 J/m², against a bar of 0.45 and 1.44 for predicting no change", "least_change_taken_as_resolved": "1.45 J/m²"}, "contact potential": {"bar": "missed, with an error in a change of 0.41 eV, against a bar of 0.30 and 0.82 for predicting no change", "least_change_taken_as_resolved": "0.45 eV"}}}, "warnings": ["Nothing tests how far the two crystals would react in time, or whether this interface could be grown. Other faces, endings or oxygen contents can give very different values."], "caution": "Some of these results are doubtful; see the notes after them.", "substrate": {"formula": "WN", "space_group": "P-6m2", "lattice_lengths_A": [2.845, 2.845, 2.888], "face": "(0001)", "cells_in_the_ending": 1, "outer_planes_before_relaxing": "W, N at 1.4 Å, W at 2.9 Å", "on_the_relaxed_bare_face": "each element's outermost atom lies at a depth of 0.0 Å for W and 1.4 Å for N", "bare_work_function_eV": 5.28}, "film": {"formula": "Y3Ge4", "space_group": "Cmcm", "lattice_lengths_A": [4.066, 10.633, 14.208], "face": "(001)", "cells_in_the_ending": 1, "outer_planes_before_relaxing": "YGe, Ge at 1.5 Å, YGe at 3.0 Å", "on_the_relaxed_bare_face": "each element's outermost atom lies at a depth of 0.0 Å for Ge and 0.6 Å for Y", "note": "The lattice lengths are the unstrained crystal's, and the bare levels the strained film's.", "bare_work_function_eV": 4.06}, "fit": "4 cells of Y₃Ge₄(001) on 12 of WN(0001), with [1-10] along [11-20], in 84.1 Å² and 152 atoms; the film is strained by +0.0% and −2.8% in the plane and +1.2% along its normal", "values": {"work_of_separation_J_per_m2": 3.98, "shortest_distance_across_A": 2.5, "contact_potential_eV": -1.22}, "standard_errors": {"work_of_separation_J_per_m2": 0.13, "contact_potential_eV": 0.59, "shortest_distance_across_A": 0.02}, "definitions": {"work_of_separation_J_per_m2": "The energy to part the interface into two relaxed slabs, with the film still strained.", "shortest_distance_across_A": "The shortest distance between an atom of the substrate and one of the film.", "contact_potential_eV": "The film's work function less the substrate's, on the bare faces that join.", "standard_errors": "Rough allowances for tied endings, a field in a slab, charge in r²SCAN's bands or a semimetal's gap on the k-mesh. They aren't statistical, and leave out the method's own error."}, "search": ["the learned potential PET-MAD, with D3's dispersion, relaxed 96 placings of 6 pairs of endings, and has a work of separation of 3.62 J/m² for this one", "WN ends, before relaxing and in one cell of its face, in W, N at 1.4 Å, W at 2.9 Å", "Y₃Ge₄ ends, before relaxing and in one cell of its face, in YGe, Ge at 1.5 Å, YGe at 3.0 Å"], "other_endings": ["in the same DFT with Y₃Ge₄ ending in YGe, YGe at 2.2 Å, which ranks 0.19 J/m² behind: contact potential −2.40 eV and work of separation 3.72 J/m², with a bare work function of 2.88 eV for Y₃Ge₄ and Ge–W nearest across (its joined cell's furthest atom, of Ge, moved 2.36 Å; less sure, for a rearranged joined cell)", "in the same DFT with WN ending in N, W at 1.4 Å, N at 2.9 Å and Y₃Ge₄ ending in YGe, YGe at 2.2 Å, which ranks 0.50 J/m² behind: contact potential −4.27 eV and work of separation 3.44 J/m², with a bare work function of 7.15 eV for WN, a bare work function of 2.88 eV for Y₃Ge₄ and Ge–N nearest across (its joined cell's furthest atom, of Ge, moved 1.84 Å; less sure, for a rearranged joined cell)", "another pair of endings ties with the first, in this ranking or in the potential's alone, so its values could have come first"], "bonding": "shortest distance across 2.50 Å (Ge–W, the film's atom first); contacts within 1.17 times their covalent radii and 0.7 Å of both atoms' shortest: Ge–W 16.6 per nm² at 2.50–3.00 Å, Y–W 10.7 per nm² at 2.96–3.38 Å", "structure": {"cell_A": [[-5.69, 0.0, 0.0], [0.0, -14.782, 0.0], [0.0, 0.0, 38.4]], "symbols": "N W N W N W N W N W N W N W N W N W N W N W N W N W N W N W N W N W N W N W N W N W N W N W N W N W N W N W N W N W N W N W N W N W N W N W N W N W N W N W N W N W N W N W N W N W N W N W N W Y Ge Ge Y Ge Y Ge Y Ge Ge Y Ge Y Ge Y Ge Ge Y Ge Y Ge Y Ge Ge Y Ge Y Ge Y Ge Ge Y Ge Y Ge Y Ge Ge Y Ge Y Ge Y Ge Ge Y Ge Y Ge Y Ge Ge Y Ge Y Ge", "substrate_atoms": 96, "positions_from_the_learned_potential_A": [[-4.26, -10.67, 6.87], [-4.26, -12.31, 8.0], [-4.26, -10.67, 9.54], [-4.27, -12.32, 10.91], [-4.26, -10.68, 12.35], [-4.23, -12.33, 13.78], [-4.28, -10.7, 15.2], [-4.2, -12.37, 16.64], [-1.42, -10.67, 6.87], [-1.42, -12.31, 8.0], [-1.42, -10.67, 9.54], [-1.42, -12.32, 10.91], [-1.42, -10.67, 12.34], [-1.38, -12.33, 13.79], [-1.37, -10.69, 15.17], [-1.28, -12.32, 16.65], [-2.84, -8.21, 6.87], [-2.84, -9.85, 8.0], [-2.84, -8.21, 9.54], [-2.84, -9.85, 10.91], [-2.86, -8.22, 12.34], [-2.84, -9.87, 13.8], [-2.9, -8.21, 15.2], [-2.84, -9.9, 16.58], [-4.26, -5.74, 6.87], [-4.26, -7.39, 8.0], [-4.26, -5.75, 9.54], [-4.27, -7.39, 10.91], [-4.28, -5.76, 12.33], [-4.3, -7.4, 13.79], [-4.33, -5.74, 15.16], [-4.36, -7.34, 16.68], [-5.68, -8.21, 6.87], [-5.68, -9.85, 8.0], [-5.69, -8.21, 9.54], [-5.69, -9.85, 10.91], [-0.01, -8.21, 12.34], [-5.68, -9.84, 13.8], [-0.05, -8.2, 15.19], [-0.01, -9.84, 16.72], [-1.42, -5.74, 6.87], [-1.42, -7.39, 8.0], [-1.42, -5.75, 9.54], [-1.42, -7.39, 10.91], [-1.44, -5.76, 12.32], [-1.45, -7.41, 13.78], [-1.49, -5.76, 15.11], [-1.53, -7.32, 16.65], [-2.84, -3.28, 6.87], [-2.84, -4.92, 8.0], [-2.84, -3.28, 9.54], [-2.84, -4.93, 10.91], [-2.85, -3.29, 12.31], [-2.88, -4.93, 13.75], [-2.86, -3.3, 15.07], [-2.98, -4.87, 16.58], [-4.26, -0.82, 6.87], [-4.26, -2.46, 8.0], [-4.26, -0.82, 9.54], [-4.27, -2.46, 10.91], [-4.25, -0.81, 12.32], [-4.27, -2.46, 13.81], [-4.23, -0.81, 15.09], [-3.95, -2.52, 17.64], [-5.68, -3.28, 6.87], [-5.68, -4.92, 8.0], [-5.69, -3.28, 9.54], [-5.69, -4.93, 10.91], [-0.01, -3.29, 12.31], [-0.04, -4.94, 13.74], [-0.04, -3.31, 15.03], [-0.09, -4.84, 16.54], [-1.42, -0.82, 6.87], [-1.42, -2.46, 8.0], [-1.42, -0.82, 9.54], [-1.42, -2.46, 10.91], [-1.41, -0.81, 12.34], [-1.44, -2.48, 13.74], [-1.36, -0.84, 15.17], [-1.39, -2.48, 16.57], [-2.84, -13.14, 6.87], [-2.84, -14.78, 8.0], [-2.84, -13.14, 9.54], [-2.84, -14.78, 10.91], [-2.83, -13.14, 12.33], [-2.81, -14.77, 13.78], [-2.76, -13.15, 15.18], [-2.72, -0.04, 16.66], [-5.68, -13.14, 6.87], [-5.68, -14.78, 8.0], [-5.69, -13.14, 9.54], [-5.69, -14.78, 10.91], [-5.67, -13.14, 12.33], [-5.65, -14.78, 13.77], [-5.62, -13.17, 15.16], [-5.53, -0.15, 16.66], [-2.44, -6.21, 31.48], [-5.31, -7.27, 31.53], [-1.03, -7.8, 29.47], [-5.33, -5.16, 29.27], [-4.39, -2.69, 27.89], [-0.57, -7.61, 26.51], [-4.87, -4.98, 26.32], [-3.43, -6.56, 24.29], [-0.72, -5.58, 24.29], [-4.89, -4.92, 22.25], [-0.5, -7.66, 21.96], [-3.91, -2.49, 20.14], [-4.79, -5.28, 19.23], [-0.35, -8.06, 18.75], [-1.02, -9.91, 31.48], [-3.89, -10.96, 31.53], [-5.3, -11.49, 29.47], [-3.9, -8.86, 29.27], [-2.96, -6.39, 27.89], [-4.83, -11.31, 26.51], [-3.45, -8.67, 26.32], [-2.0, -10.25, 24.29], [-4.99, -9.27, 24.29], [-3.46, -8.75, 22.3], [-4.89, -11.33, 21.95], [-3.14, -6.5, 21.23], [-3.31, -8.69, 19.23], [-5.3, -11.42, 18.78], [-5.29, -13.6, 31.48], [-2.46, -14.66, 31.53], [-3.88, -0.4, 29.47], [-2.48, -12.55, 29.27], [-1.54, -10.09, 27.89], [-3.41, -0.22, 26.51], [-2.03, -12.37, 26.32], [-0.58, -13.95, 24.29], [-3.56, -12.97, 24.29], [-2.13, -12.4, 22.32], [-3.49, -0.23, 21.99], [-1.74, -10.21, 21.09], [-2.51, -12.47, 19.33], [-4.06, -0.11, 18.89], [-3.86, -2.52, 31.48], [-1.04, -3.57, 31.53], [-2.46, -4.1, 29.47], [-1.06, -1.47, 29.27], [-0.12, -13.78, 27.89], [-1.99, -3.92, 26.51], [-0.6, -1.28, 26.32], [-4.85, -2.86, 24.29], [-2.14, -1.88, 24.29], [-0.6, -1.35, 22.28], [-1.97, -3.91, 21.93], [-0.46, -13.85, 21.1], [-1.14, -1.24, 19.29], [-1.81, -4.08, 18.72]], "relaxed_positions_A": [[-4.26, -10.67, 6.87], [-4.26, -12.31, 8.0], [-4.26, -10.67, 9.54], [-4.27, -12.32, 10.91], [-4.25, -10.67, 12.35], [-4.25, -12.33, 13.79], [-4.31, -10.7, 15.22], [-4.2, -12.34, 16.65], [-1.42, -10.67, 6.87], [-1.42, -12.31, 8.0], [-1.42, -10.67, 9.54], [-1.42, -12.32, 10.91], [-1.44, -10.67, 12.35], [-1.4, -12.32, 13.78], [-1.36, -10.72, 15.21], [-1.26, -12.31, 16.68], [-2.84, -8.21, 6.87], [-2.84, -9.85, 8.0], [-2.84, -8.21, 9.54], [-2.84, -9.85, 10.91], [-2.86, -8.23, 12.35], [-2.84, -9.86, 13.83], [-2.91, -8.18, 15.22], [-2.84, -9.88, 16.55], [-4.26, -5.74, 6.87], [-4.26, -7.39, 8.0], [-4.26, -5.75, 9.54], [-4.27, -7.39, 10.91], [-4.28, -5.75, 12.35], [-4.32, -7.4, 13.79], [-4.32, -5.74, 15.19], [-4.37, -7.34, 16.68], [-5.68, -8.21, 6.87], [-5.68, -9.85, 8.0], [-5.69, -8.21, 9.54], [-5.69, -9.85, 10.91], [-0.01, -8.22, 12.34], [-5.7, -9.86, 13.8], [-0.07, -8.21, 15.19], [0.02, -9.82, 16.71], [-1.42, -5.74, 6.87], [-1.42, -7.39, 8.0], [-1.42, -5.75, 9.54], [-1.42, -7.39, 10.91], [-1.43, -5.76, 12.33], [-1.45, -7.4, 13.77], [-1.5, -5.75, 15.15], [-1.53, -7.35, 16.66], [-2.84, -3.28, 6.87], [-2.84, -4.92, 8.0], [-2.84, -3.28, 9.54], [-2.84, -4.93, 10.91], [-2.85, -3.28, 12.33], [-2.85, -4.93, 13.75], [-2.85, -3.3, 15.06], [-2.95, -4.86, 16.6], [-4.26, -0.82, 6.87], [-4.26, -2.46, 8.0], [-4.26, -0.82, 9.54], [-4.27, -2.46, 10.91], [-4.25, -0.81, 12.33], [-4.26, -2.46, 13.81], [-4.25, -0.8, 15.08], [-4.11, -2.48, 17.65], [-5.68, -3.28, 6.87], [-5.68, -4.92, 8.0], [-5.69, -3.28, 9.54], [-5.69, -4.93, 10.91], [-0.0, -3.28, 12.32], [-0.04, -4.94, 13.76], [-0.03, -3.29, 15.05], [-0.08, -4.82, 16.55], [-1.42, -0.82, 6.87], [-1.42, -2.46, 8.0], [-1.42, -0.82, 9.54], [-1.42, -2.46, 10.91], [-1.42, -0.81, 12.35], [-1.43, -2.48, 13.74], [-1.37, -0.8, 15.19], [-1.42, -2.47, 16.56], [-2.84, -13.14, 6.87], [-2.84, -14.78, 8.0], [-2.84, -13.14, 9.54], [-2.84, -14.78, 10.91], [-2.84, -13.14, 12.36], [-2.83, -14.76, 13.78], [-2.78, -13.14, 15.21], [-2.78, -0.04, 16.65], [-5.68, -13.14, 6.87], [-5.68, -14.78, 8.0], [-5.69, -13.14, 9.54], [-5.69, -14.78, 10.91], [-5.68, -13.13, 12.34], [-5.66, -14.76, 13.77], [-5.63, -13.18, 15.2], [-5.56, -0.15, 16.67], [-2.41, -6.19, 31.53], [-5.28, -7.24, 31.57], [-1.01, -7.77, 29.51], [-5.3, -5.14, 29.31], [-4.36, -2.67, 27.93], [-0.54, -7.59, 26.55], [-4.84, -4.95, 26.36], [-3.4, -6.53, 24.34], [-0.69, -5.55, 24.33], [-4.87, -4.91, 22.29], [-0.5, -7.65, 22.03], [-3.99, -2.43, 20.15], [-4.75, -5.24, 19.3], [-0.34, -8.0, 18.78], [-0.99, -9.88, 31.53], [-3.86, -10.94, 31.57], [-5.27, -11.46, 29.51], [-3.88, -8.83, 29.31], [-2.94, -6.36, 27.93], [-4.8, -11.28, 26.55], [-3.42, -8.65, 26.36], [-1.98, -10.23, 24.34], [-4.96, -9.25, 24.33], [-3.44, -8.74, 22.35], [-4.89, -11.31, 22.03], [-3.12, -6.51, 21.27], [-3.33, -8.68, 19.28], [-5.38, -11.47, 18.8], [-5.26, -13.58, 31.53], [-2.44, -14.63, 31.57], [-3.85, -0.38, 29.51], [-2.45, -12.53, 29.31], [-1.51, -10.06, 27.93], [-3.38, -0.2, 26.55], [-2.0, -12.34, 26.36], [-0.55, -13.92, 24.34], [-3.53, -12.94, 24.33], [-2.11, -12.36, 22.36], [-3.49, -0.19, 22.05], [-1.7, -10.18, 21.08], [-2.55, -12.44, 19.38], [-4.12, -0.05, 18.9], [-3.83, -2.49, 31.53], [-1.01, -3.54, 31.57], [-2.43, -4.07, 29.51], [-1.03, -1.44, 29.31], [-0.09, -13.76, 27.93], [-1.96, -3.89, 26.55], [-0.57, -1.26, 26.36], [-4.82, -2.83, 24.34], [-2.11, -1.85, 24.33], [-0.58, -1.35, 22.3], [-1.97, -3.91, 21.96], [-0.46, -13.85, 21.13], [-1.23, -1.2, 19.33], [-1.79, -4.03, 18.71]], "largest_force_eV_per_A": 0.023}, "notes_on_the_results": {"warnings": ["The crystals have begun to react or mix, and the values include that. These atoms have lost at least half of their shortest bonds to their own crystal, and are bonded to the other: 1 W of WN (from N to Ge)."]}, "run_times": ["structure search with the learned potential PET-MAD and D3 (152 atoms): 645 s on 16 vCPUs (AMD EPYC).", "r²SCAN+rVV10 relaxation of a slab in our DFT code, 7 runs (56 to 152 atoms): 86 to 1,424 s each on 16 vCPUs (Intel Xeon).", "r²SCAN+rVV10 single point of a slab in our DFT code, 7 runs (56 to 152 atoms): 112 to 337 s each on 16 vCPUs (Intel Xeon)."]}